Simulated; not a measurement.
{"property": "core-level binding energies and their shifts (XPS)", "surface": "bare Co(0001)", "species": "F (fluorine atom), adsorbed whole. It is bonded to 3 Co of the surface, in a hollow with an atom of the next layer beneath it.", "structure_from": "r²SCAN+rVV10 in our DFT code relaxed it, after a search with a learned potential. It's the lowest structure found in which the adsorbate stays whole, and its reactions, which may lead lower, weren't searched for. In that functional it lies at -4.55 eV from the clean slab and the free adsorbate.", "series": ["Core levels after adsorption of single atoms on bare Co(0001), changing the element", "Core levels after adsorption of F on the close-packed faces of bare metals, changing the metal", "Core levels after adsorption of F on the metals, nitrides and oxides that meet in selective deposition, changing the surface"], "slab": "The slab was cut from the bulk crystal, with 4 atomic layers. The lowest 2 are held at the bulk's places. Here its cell has 64 Co and F in all, on 0.84 nm², which makes 1.19 of the added species per nm².", "definition": "A binding energy is the energy that takes one electron out of that atom's core shell, with the other electrons relaxed and the nuclei held, as in the main line of an X-ray photoelectron spectrum (XPS). It counts from the Fermi level. For a shift from a gas, the clean face's work function is added. A shift is this line less the other, so that a positive one is a higher binding energy. Its initial-state part is the change in the depth of the shell's Kohn–Sham level without a hole, and its final-state part is the rest, which is negative where the hole is better screened. Satellites, multiplets and vibrations are left out.", "method": "Plane-wave PAW DFT in VASP 6.6.1, in r²SCAN, RPBE and PBEsol, all on that one structure, with a cutoff of 450 eV, real-space projectors, Gaussian smearing of 0.15 eV, a shifted 3×3 mesh, and the Coulomb kernel cut off across the vacuum. The PAW files are Co and F. Each energy is the difference of two self-consistent total energies, with and without the hole (ΔSCF). The hole is spherical and has no spin, and the rest of the core is frozen. The runs are spin-polarised, with a free moment. The electron goes to the Fermi level. Our own classical correction, for a charge and its mirror image with the calculated dipole, takes out the repulsion of the hole's periodic images. Charges are Bader's, from critic2, and count the hole's own. They're only a rough guide to a shift, since a hole makes its atom's basin swell, and the border between two atoms of one element moves easily. So a species' gain of Bader electrons overstates what the hole draws from the slab, most of all where its atom is bonded to the surface. A bond here is a distance within about 0.4 Å of the sum of two covalent radii.", "scale": "The calculation gives only differences, so each functional is made to match one measured line of each element, which no shift depends on: F 1s at 694.31 eV in HF gas (as given by Beach, 1985); Co 2p3/2 at 778.06 eV from the Fermi level in CoTe₂ (as given by Shelke et al., 2025).", "known_errors": "Our lab check was on faces of metals, clean and with atoms or small molecules. r²SCAN missed 19 measured shifts of the substrate's own top atoms by 0.07 eV on average, or 20% of their mean size (RPBE by 0.06 eV and PBEsol by 0.06 eV), and by 0.1 at most, and had the right sign in 15 of the 15 of 0.2 eV or more. It missed 34 binding energies by 0.20 eV on average, or 0.05% (RPBE by 0.26 eV and PBEsol by 0.27 eV), and by 0.7 at most. In a change of those from one species or surface to another it missed by 0.29 eV, or 23% of the changes' mean size. That met our own marks. It had no case like this one, with such a species on this sort of substrate, so these values' errors may be larger. The scale of Co is set in a metallic crystal, and carries over to other materials less well. On such scales r²SCAN's binding energies of gases were off from measurements by -0.1 to +0.1 eV for Sn, -1.2 to -0.3 eV for Ti, -1.1 to -0.3 eV for Cr, +0.3 to +0.4 eV for Fe and +0.2 to +0.9 eV for Co (at most 0.3%), and no other element was tested. A distance between such a line and another element's has that error too, and shifts between like compounds should be surer. On the molecules by which we chose the PAW files, r²SCAN's shifts differed on average from those of all-electron PySCF, whose whole core relaxes, by 0.03 eV for F (3%; 8 molecules; 0.01 eV in the final-state part alone) and 0.04 eV for Co (5%; 2 molecules; 0.17 eV in the final-state part alone). In tests on Al, Cu or Ru, a line moved by 0.02 eV on average and 0.07 at most with the holes twice as far apart, at the same coverage (6 holes, in PBEsol); by 0.01 eV on average and 0.02 at most with a finer k-mesh (6 holes, in PBEsol); by 0.04 eV on average and 0.14 at most with a cutoff of 600 eV and exact projectors (6 holes, in r²SCAN). At the top of a tall species the holes' distance moved one by 0.11 eV. No thicker slab of a metal was tested. No shift of a surface species from a free molecule was checked against measurements, and such a one also has the error of the face's vacuum level. The lines are for this coverage, and include the field of the species in the other cells. In three PBEsol tests outside metals, a quarter of the coverage moved a line by 0.14 to 0.37 eV, or 14 to 27% of the species' change to the vacuum level. A line also depends on its structure: bonds 0.02 Å shorter moved one molecule's Hf 4f by 0.22 eV.", "substrate": {"about": "Its own lines are of a hole in a supercell of 36 atoms of the bulk crystal, at the slab's calculated lattice. The scales' crystals have lattices of their own, so even a pure metal's line can differ a little from the one that sets its scale.", "binding_energy_eV": {"Co 2p3/2": {"r²SCAN": 778.42, "RPBE": 778.29, "PBEsol": 778.35}}, "clean_face's_work_function_eV": {"r²SCAN": 5.01, "RPBE": 4.78, "PBEsol": 5.1}, "work_function_with_the_species_in_r²SCAN_eV": 5.13}, "lines": [{"line": "F 1s", "atom": "F1", "which_is": "F, bonded to 3 Co of the surface", "atoms_like_it_with_itself": 1, "bond_lengths_ang": {"surface Co": [2.02, 2.03, 2.03]}, "height_over_the_clean_face's_outermost_heavy_atom_ang": 1.5, "binding_energy_eV": {"r²SCAN": 683.77, "RPBE": 683.77, "PBEsol": 683.87}, "shifts": [{"from": "free HF's F bonded to H", "eV": {"r²SCAN": -5.52, "RPBE": -5.76, "PBEsol": -5.34}, "initial-state_part_in_r²SCAN_eV": 0.18, "final-state_part_in_r²SCAN_eV": -5.7}], "in_r²SCAN": {"bader_charge_without_and_with_the_hole_e": [-0.7, -0.06], "species'_gain_of_bader_electrons_with_the_hole": 0.36, "correction_for_the_hole's_images_already_included_eV": -0.01}}, {"line": "Co 2p3/2", "atom": "Co2", "which_is": "surface Co bonded to 9 Co, and to F of the species", "atoms_like_it_with_itself": 3, "bond_lengths_ang": {"Co": "2.42 to 2.56", "species F": [2.02]}, "height_over_the_clean_face's_outermost_heavy_atom_ang": 0.1, "doubt": "The atom has a moment, so its measured line is split by the hole's spin, and this is only about the mean of those parts.", "binding_energy_eV": {"r²SCAN": 778.31, "RPBE": 778.11, "PBEsol": 778.15}, "shifts": [{"from": "the substrate's own line", "eV": {"r²SCAN": -0.11, "RPBE": -0.18, "PBEsol": -0.2}, "initial-state_part_in_r²SCAN_eV": -0.15, "final-state_part_in_r²SCAN_eV": 0.04}], "in_r²SCAN": {"bader_charge_without_and_with_the_hole_e": [0.2, 0.06], "moment_without_and_with_the_hole_muB": [1.94, 0.6], "correction_for_the_hole's_images_already_included_eV": 0.0}}], "agreement_of_the_functionals": {"shifts_whose_sign_they_agree_on": 2, "shifts_whose_sign_they_disagree_on": 0, "their_mean_span": "0.25 eV, or 9% of the shifts' mean size"}, "clean_face's_top_atoms'_binding_energies_in_r²SCAN_eV": ["Co bonded to 9 Co, 0.0 Å deep: 778.28", "Co bonded to 12 Co, 1.9 Å deep: 778.47"], "structure": {"about": "In Å, with z along the outward normal. The atoms with lines are numbered, and the rest of the species and the slab's nearest atoms follow.", "cell_ang": [[9.853, 0.0, 0.0], [-4.927, 8.533, 0.0], [0.0, 0.0, 18.0]], "atoms": ["F1 0.00 0.00 0.00", "Co2 1.28 -0.74 -1.39", "Co 0.00 1.48 -1.39", "Co -1.28 -0.73 -1.39", "Co 1.22 -2.12 -3.38", "Co 2.44 0.00 -3.38", "Co 2.46 -2.85 -1.47", "Co 3.70 -0.71 -1.47", "Co -0.01 0.01 -3.35", "Co 2.49 1.44 -1.47", "Co 0.00 -2.88 -1.47", "Co -2.50 1.44 -1.47", "Co 3.69 -2.13 -3.39", "Co 1.22 2.13 -3.38", "Co -1.24 -2.12 -3.38"]}, "run_times": ["the ground state of a slab in VASP, in PBEsol and then RPBE and then r²SCAN (65 atoms): 2,372 s on 16 vCPUs (AMD EPYC).", "a core hole of a slab in VASP, in PBEsol and then RPBE and then r²SCAN, 2 runs (65 atoms): 4,350 to 5,259 s each on 16 vCPUs (AMD EPYC, Intel Xeon)."]}